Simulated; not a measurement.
{"formula": "FeCo2SnN", "space_group": "P4/mmm", "property": "magnetocrystalline anisotropy and orbital moments", "method": {"name": "r²SCAN with spin–orbit coupling, in the projected form, by second variation, summed by tetrahedra", "program": "dft", "known_error": "On 20 ferromagnetic metals in our tests, given their measured structures and orders, it had the measured easy direction for 16 and the anisotropy constant within a factor of two for 10, but another order can reverse its sign. r²SCAN has no unique form for spins that can tilt. On 60 random magnets with small cells, in the DFT code but with smearing, older PAW data and coarser k-meshes, the spin–orbit part in its multicollinear form, which we trust less, differed from the projected form's by a median of 21%, and had the other sign for 6. In the projected form, second variation came within 10% of self-consistent runs for 56 of the 58 of those that had both."}, "notes": ["In the calculated order, spins are opposed in all of the Co–Fe pairs at 2.73 Å and in none of the Co–Co pairs at 3.84 Å. The real crystal's pattern can be another.", "The anisotropy is for 0 K, and includes the dipolar energy. We haven't tested the orbital moments against measurements.", "The remaining notes are on the crystal's structure and ground state.", "r²SCAN can give a metal moments that are too large, or that the real one lacks, and can choose the wrong order.", "r²SCAN puts the magnetic metals Cr, Fe and Co too low in energy beside many of their compounds, so this crystal's energy above the hull may be too high."], "caution": "The crystal's structure or ground state is in some doubt; see the notes after the results.", "structure": {"cell": {"a": 3.842, "c": 3.882}, "sites": [["Fe", "1a", 0, 0, 0], ["Co", "2e", 0, 0.5, 0.5], ["Sn", "1c", 0.5, 0.5, 0], ["N", "1b", 0, 0, 0.5]], "relaxed_in": "r²SCAN", "starting_structure": "a calculated one from the Alexandria database"}, "values": {"anisotropy_constant_MJ_per_m3": -2.01, "anisotropy_energy_meV_per_magnetic_atom": -0.24, "easy_plane_at_right_angles_to": "c", "direction_is_clear_of_the_k_point_error": true, "field_that_turns_it_out_of_the_plane_T": 23, "spin_magnetisation_T": 0.22, "orbital_moments_μB": {"spins along c": {"Fe": 0.059, "Co": 0.009, "Sn": -0.002, "N": 0.007}, "spins along a": {"Fe": 0.016, "Co": 0.042, "Sn": 0.002, "N": -0.002}}}, "ground_state": {"method": "r²SCAN", "program": "dft", "energy_above_hull_meV_per_atom": 169, "magnetic_order": "ferrimagnetic", "kind_of_order_is_decided_in_this_method": false}, "notes_on_the_results": {"notes": ["Spin–orbit coupling is added to the collinear state by second variation. In r²SCAN the spin moments within atomic spheres are Fe 2.34, Co −0.67 μB. The magnetic atoms are taken to be those of Fe and Co.", "The spins lie in the plane at right angles to c. Along c they cost 0.239 meV per magnetic atom more, so K = −2.01 MJ/m³, to within about 0.02 from the k-points and how they are summed.", "In meV per magnetic atom, the energy along a less that along c is made of −0.229 from spin–orbit coupling in second variation with smearing, −0.001 from removing the smearing and −0.009 from the dipolar fields between the atoms (without a sample's shape). Half the change in each element's spin–orbit energy is Fe +0.004, Co −0.236, Sn +0.003, N −0.001. That splits what two elements cause together equally between them, and would add up to the first part if second order were exact.", "Orbital moments are means over a site's atoms, projected on orthogonalised (Löwdin) atomic orbitals, in second variation, and positive where parallel to the atom's spin.", "As a magnet it has no easy axis, and so no magnetic hardness.", "The dipolar part is summed over the spin density of the run without spin–orbit coupling. It leaves out each atom's field on itself, taking an atom to be all the points that lie nearest to it. With touching spheres as the atoms, it would be −0.011 meV per magnetic atom, in place of −0.009.", "In its projected form, r²SCAN sees the spin density only along the direction that is being tested, so a tilt of the spins away from that direction has no exchange field.", "The finest k-mesh has 5,488 points. The directions' energies are summed on it by tetrahedra, which have no smearing but converge more slowly with the k-mesh. The density, the spin and orbital moments and the elements' shares have a Gaussian smearing of 0.1 eV. The PAW data and the cutoff, of 561 eV, are the defaults of the DFT code.", "The remaining notes are on the crystal's structure and ground state.", "The magnetic order is undecided, since the lowest states are too close to rank with confidence."]}, "run_times": {"this_property": ["r²SCAN single point (5 atoms, 686 k-points, spin-polarised): 12 s on 4 vCPUs (Intel Xeon).", "NumPy and SciPy, dipolar sum over the spin density: 3 s on 4 vCPUs (Intel Xeon).", "r²SCAN single point with force-theorem magnetic anisotropy, continued from the converged state (5 atoms, 686 k-points, 5,488-point k-mesh for the non-self-consistent bands, spin-polarised): 89 s on 4 vCPUs (Intel Xeon).", "Together these used 6.9 vCPU-minutes."]}}